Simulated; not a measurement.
{"material": "amorphous SiO₂/largely crystalline HfO₂ with an oxide layer of Y, at 10.9×10¹⁴ cations/cm²", "family": "thinner and thicker dipole layers between amorphous silica and largely crystalline hafnia", "design": {"dopant": "Y", "codopant": null, "share": 50, "cations": 12}, "added_cations_1e14_per_cm2": {"Y": 10.88}, "method": "Learned potentials made this structure. NEP89 quenched the two films, and PET-MAD relaxed them, and then, with every mass set to 25 u, melted the middle of the stack at 5000 K, held it at 3200 K for 4.5 ps, cooled it to 1400 K in 9 ps and then to 100 K, and relaxed it. r²SCAN at 500 eV (PAW, Γ point, dipole correction) then relaxed it for up to 12 steps, towards 0.12 eV/Å. Atoms tagged 0 stayed where the potentials put them, and those tagged 2 moved as one body. The undoped stacks' and crystalline oxides' values were calculated beforehand in the DFT code, with the same PAW files. A threshold shift is the vacuum step of a blank, which is the same stack with a layer of HfO₂, less this stack's. The blank's layer has as many cations as this one. What HSE06 adds to the blank is taken from a blank with eight. No cell was tested for whether bonds still join the silica to the hafnia.", "check_against_measurements": "At this dose the method failed its check. With La, Al and Y, mean shifts from the blank were 0.37 V off, where predicting no shift gives 0.29, though the three came out in the measured order. From the stack with no layer, which wasn't the check's zero, they were 0.20 V off. The measured values were interpolated or scaled from other doses, and the other elements and quantities are unchecked at this one. Measured with Y alone, in other stacks: −0.14 V for 0.1 nm of its oxide, and −0.22 V for 0.7 nm (Zheng et al., IEEE Transactions on Electron Devices, 2022).", "limits": "There is no silicon channel, gate metal or fixed charge, and the layer was put at the interface by hand. The potentials have no explicit long-range electrostatics. PET-MAD's energies favour large dipoles more than r²SCAN's do, so it probably exaggerates differences between layers. The slab's free faces can set its gap. The melt's height is fixed by an assumed volume for each oxide, which the added thickness mostly repeats.", "note": "This is one small glass. Its step scatters from glass to glass by 0.6 to 1.2 V, depending on the layer, so only the mean of many is a prediction. A state's shares are as the DFT code divides it among the atoms, and another division would give other shares.", "zero_of_the_shifts": "The blank only adds HfO₂ to HfO₂, which should shift nothing, yet its vacuum step lies 0.41 ± 0.05 V from that of the stack with no layer, for an unknown cause. So the zero of these shifts is unsure by about that much, and those from the blank were mostly more negative than the measured ones.", "threshold_shift_of_all_cells_V": {"mean": -0.667, "standard_error": 0.079, "cells": 128, "mean_from_the_stack_with_no_layer": -0.257}, "r2SCAN": {"vacuum_step_hafnia_less_silica_eV": -1.568, "slab_gap_eV": 3.483, "highest_filled_state_shares": {"O": 0.96, "Si": 0.02, "Hf": 0.0, "Y": 0.02}, "lowest_empty_state_shares": {"O": 0.39, "Si": 0.0, "Hf": 0.61, "Y": 0.0}, "threshold_shift_V": 0.222, "largest_force_left_eV_per_angstrom": 0.361, "dopants": {"Y": {"effective_coordination_number": 5.03, "oxygen_bond_angstrom": 2.248, "share_of_its_oxygens_on_Si": 0.49, "share_of_its_oxygens_on_Hf": 0.44}}, "Si_O_Si_bridges": 39, "oxygens_on_one_Si": 18, "O_O_bonds": 0}, "HSE06_on_that_structure": {"vacuum_step_hafnia_less_silica_eV": -1.735, "slab_gap_eV": 4.501}, "structure_from_the_learned_potentials": {"cell_angstrom": [10.5, 10.5, 31.0], "elements": "O Si Si Si O O O Si O O O O O O O Si O O Si Si O O Si O O Si O O Si O Si O Si O Si O O O Si O O O O O Si Si O O O Si O O O O Si O O Si O O O O O Si O Si O Si Si Si O O O O Hf O O O Hf Hf O Hf O Hf Hf O O Hf O O O O Hf O O O O Hf Hf O O O Hf O O Hf O O O O Hf O Hf Hf O O Hf Hf Hf O O O O O O O O O Hf O O Hf Hf Hf Hf O O O O Hf O O O O O O O Y Y Y Y O O O Y O O Y O Y O Y Y O O O Y O O Y O O Y O", "tags": "000101011001010100111011011100010111100000010000100101010111101011000101121212111112222212121112122222221121222112121211212212111121221211222111111111111111111111111111111111", "positions_angstrom": [[7.743, 0.365, 5.796], [9.655, 6.299, 8.414], [7.18, 1.645, 6.671], [9.148, 6.796, 11.505], [1.966, 5.513, 5.998], [2.378, 3.386, 9.883], [10.245, 7.582, 7.63], [2.541, 9.71, 10.539], [2.696, 0.871, 10.823], [6.762, 8.245, 5.601], [7.498, 1.3, 8.249], [1.258, 0.55, 13.901], [8.402, 5.485, 7.764], [3.793, 9.76, 13.415], [0.429, 5.288, 8.336], [3.193, 10.222, 16.605], [3.124, 0.401, 7.022], [3.268, 7.054, 7.76], [0.886, 9.654, 14.59], [4.128, 6.331, 11.604], [6.235, 9.685, 12.523], [9.973, 4.476, 6.044], [8.004, 4.672, 13.195], [3.73, 0.995, 15.783], [5.882, 6.712, 7.589], [1.374, 6.883, 12.901], [6.443, 4.582, 13.592], [7.532, 10.373, 10.289], [1.796, 0.036, 7.892], [5.55, 1.588, 6.471], [4.544, 6.226, 8.347], [1.186, 9.255, 11.252], [3.195, 3.532, 8.439], [9.266, 6.845, 9.873], [1.78, 4.304, 14.763], [1.594, 5.835, 14.137], [2.009, 3.236, 13.556], [1.057, 1.199, 8.787], [6.973, 10.341, 8.798], [4.412, 6.795, 5.462], [4.245, 4.676, 7.964], [9.366, 8.758, 5.61], [4.045, 2.17, 8.547], [5.009, 7.396, 12.464], [7.913, 9.271, 6.19], [8.308, 4.665, 6.367], [7.144, 5.593, 5.563], [2.264, 9.379, 8.938], [8.094, 5.645, 11.879], [2.872, 6.86, 6.182], [5.365, 10.351, 8.44], [4.529, 6.302, 9.992], [7.734, 9.245, 7.839], [4.014, 9.155, 10.905], [6.051, 6.814, 5.977], [0.343, 1.966, 11.147], [7.751, 3.126, 6.341], [5.102, 3.794, 13.181], [9.877, 9.651, 15.185], [1.767, 9.538, 16.019], [1.256, 8.249, 13.823], [1.903, 3.441, 7.427], [0.086, 6.383, 12.107], [0.908, 4.65, 6.904], [2.586, 6.807, 11.841], [4.769, 9.031, 12.379], [0.64, 10.018, 6.921], [0.274, 8.526, 6.43], [4.538, 0.976, 7.589], [1.619, 1.953, 10.178], [1.712, 7.989, 5.792], [4.245, 4.877, 12.306], [8.922, 4.23, 20.936], [2.134, 5.702, 23.717], [9.832, 2.399, 21.31], [10.107, 2.207, 23.51], [6.968, 0.833, 14.518], [2.135, 9.202, 23.72], [4.728, 2.341, 21.435], [4.956, 5.564, 21.286], [5.779, 2.159, 19.752], [10.214, 5.656, 21.433], [0.357, 0.481, 21.627], [3.601, 9.201, 25.117], [6.265, 0.458, 24.015], [7.38, 2.209, 23.718], [4.852, 5.707, 23.533], [6.265, 7.456, 24.016], [4.016, 4.929, 19.521], [4.896, 0.455, 25.49], [6.069, 7.484, 21.898], [7.711, 3.958, 25.534], [9.961, 9.117, 21.393], [6.099, 3.895, 21.868], [0.803, 3.898, 21.918], [7.378, 9.208, 23.72], [2.858, 9.552, 20.652], [3.6, 2.201, 25.117], [8.857, 2.206, 25.098], [10.15, 7.456, 25.465], [7.709, 0.459, 25.533], [10.106, 5.705, 23.51], [3.6, 5.701, 25.115], [4.852, 9.207, 23.534], [0.827, 7.55, 21.892], [1.65, 0.513, 19.566], [2.452, 7.451, 25.534], [8.199, 9.604, 20.595], [2.453, 3.951, 25.533], [4.896, 7.453, 25.49], [1.021, 0.451, 23.998], [4.781, 6.403, 16.993], [2.062, 7.621, 20.031], [1.021, 3.951, 23.995], [0.494, 9.05, 19.632], [2.452, 0.451, 25.538], [4.156, 4.615, 17.502], [8.857, 5.705, 25.098], [2.259, 3.865, 20.173], [1.163, 5.695, 20.047], [10.151, 3.953, 25.466], [6.51, 5.809, 19.88], [10.148, 0.456, 25.466], [4.896, 3.955, 25.491], [8.934, 7.221, 21.253], [4.853, 2.208, 23.534], [5.66, 0.393, 21.719], [5.771, 8.98, 19.689], [4.634, 9.027, 21.404], [3.662, 7.184, 21.2], [2.135, 2.2, 23.719], [7.35, 7.62, 20.13], [1.02, 7.452, 23.995], [8.856, 9.206, 25.098], [6.838, 0.446, 19.669], [7.38, 5.707, 23.718], [7.551, 7.912, 15.678], [8.361, 1.778, 20.082], [7.711, 7.456, 25.532], [6.265, 3.957, 24.016], [10.106, 9.206, 23.51], [3.567, 4.054, 21.755], [0.616, 2.488, 19.805], [0.208, 7.203, 16.66], [0.47, 3.628, 15.481], [2.31, 3.59, 18.157], [9.081, 0.438, 12.715], [0.253, 2.905, 17.552], [9.7, 10.019, 10.943], [3.377, 1.385, 13.538], [7.045, 1.283, 12.31], [4.171, 8.965, 16.368], [2.965, 0.144, 18.137], [2.989, 1.868, 20.505], [7.348, 3.807, 19.262], [8.958, 4.216, 17.799], [8.83, 5.28, 14.415], [5.829, 1.726, 16.075], [4.6, 3.101, 14.564], [2.565, 7.191, 16.151], [8.824, 8.271, 12.064], [10.394, 2.238, 13.269], [9.998, 9.094, 17.393], [5.817, 3.554, 17.404], [8.436, 3.15, 12.786], [2.844, 4.83, 15.899], [8.914, 6.063, 16.367], [8.122, 7.75, 18.297], [0.284, 0.678, 17.986], [7.94, 9.288, 14.002], [6.698, 0.22, 17.717], [2.549, 7.462, 18.23], [6.041, 8.249, 17.16], [5.192, 2.444, 12.25]]}, "structure_after_r2SCAN": {"cell_angstrom": [10.5, 10.5, 31.0], "elements": "O Si Si Si O O O Si O O O O O O O Si O O Si Si O O Si O O Si O O Si O Si O Si O Si O O O Si O O O O O Si Si O O O Si O O O O Si O O Si O O O O O Si O Si O Si Si Si O O O O Hf O O O Hf Hf O Hf O Hf Hf O O Hf O O O O Hf O O O O Hf Hf O O O Hf O O Hf O O O O Hf O Hf Hf O O Hf Hf Hf O O O O O O O O O Hf O O Hf Hf Hf Hf O O O O Hf O O O O O O O Y Y Y Y O O O Y O O Y O Y O Y Y O O O Y O O Y O O Y O", "tags": "000101011001010100111011011100010111100000010000100101010111101011000101121212111112222212121112122222221121222112121211212212111121221211222111111111111111111111111111111111", "positions_angstrom": [[7.743, 0.365, 5.796], [9.655, 6.299, 8.414], [7.18, 1.645, 6.671], [9.048, 6.423, 11.45], [1.966, 5.513, 5.998], [2.404, 3.368, 9.887], [10.245, 7.582, 7.63], [2.485, 9.659, 10.539], [2.633, 0.81, 10.863], [6.762, 8.245, 5.601], [7.498, 1.3, 8.249], [1.212, 0.2, 13.862], [8.402, 5.485, 7.764], [3.668, 9.462, 13.373], [0.429, 5.288, 8.336], [3.335, 9.561, 16.294], [3.124, 0.401, 7.022], [3.268, 7.054, 7.76], [0.909, 9.213, 14.39], [4.079, 6.065, 11.553], [6.152, 9.396, 12.505], [9.973, 4.476, 6.044], [7.924, 4.337, 13.106], [3.888, 0.438, 15.654], [5.882, 6.712, 7.589], [1.286, 6.443, 12.702], [6.397, 4.302, 13.619], [7.471, 10.262, 10.291], [1.796, 0.036, 7.892], [5.55, 1.588, 6.471], [4.544, 6.226, 8.347], [1.106, 9.168, 11.178], [3.195, 3.532, 8.439], [9.19, 6.826, 9.861], [1.575, 3.894, 14.636], [1.518, 5.397, 13.934], [1.908, 2.814, 13.492], [1.057, 1.199, 8.787], [6.973, 10.341, 8.798], [4.412, 6.795, 5.462], [4.245, 4.676, 7.964], [9.366, 8.758, 5.61], [4.045, 2.17, 8.547], [4.859, 7.158, 12.461], [7.913, 9.271, 6.19], [8.308, 4.665, 6.367], [7.144, 5.593, 5.563], [2.264, 9.379, 8.938], [7.976, 5.277, 11.747], [2.872, 6.86, 6.182], [5.365, 10.351, 8.44], [4.572, 6.198, 9.987], [7.734, 9.245, 7.839], [3.931, 9.012, 10.876], [6.051, 6.814, 5.977], [0.322, 2.087, 11.092], [7.751, 3.126, 6.341], [5.019, 3.568, 13.27], [9.917, 9.181, 14.999], [1.945, 8.941, 15.657], [1.152, 7.832, 13.529], [1.903, 3.441, 7.427], [0.009, 5.925, 11.895], [0.908, 4.65, 6.904], [2.5, 6.437, 11.651], [4.672, 8.79, 12.335], [0.64, 10.018, 6.921], [0.274, 8.526, 6.43], [4.538, 0.976, 7.589], [1.604, 1.947, 10.177], [1.712, 7.989, 5.792], [4.244, 4.623, 12.282], [8.965, 3.153, 20.61], [2.139, 4.595, 23.31], [9.916, 1.341, 20.946], [10.112, 1.099, 23.103], [7.117, 0.457, 14.478], [2.14, 8.095, 23.313], [4.712, 1.247, 21.02], [4.931, 4.48, 20.835], [5.756, 1.022, 19.315], [10.28, 4.563, 21.021], [0.409, -0.606, 21.255], [3.606, 8.094, 24.71], [6.27, -0.649, 23.608], [7.385, 1.102, 23.311], [4.857, 4.6, 23.126], [6.27, 6.349, 23.609], [4.013, 3.928, 18.998], [4.9, -0.652, 25.083], [6.068, 6.391, 21.508], [7.716, 2.851, 25.127], [10.027, 8.005, 20.996], [6.099, 2.783, 21.434], [0.872, 2.835, 21.514], [7.382, 8.1, 23.314], [2.882, 8.485, 20.273], [3.605, 1.093, 24.71], [8.862, 1.099, 24.691], [10.154, 6.349, 25.058], [7.714, -0.648, 25.126], [10.111, 4.598, 23.103], [3.604, 4.594, 24.708], [4.857, 8.099, 23.127], [0.87, 6.438, 21.5], [1.634, -0.555, 19.193], [2.457, 6.343, 25.127], [8.273, 8.468, 20.197], [2.458, 2.844, 25.126], [4.901, 6.345, 25.084], [1.026, -0.656, 23.591], [4.97, 5.456, 16.506], [2.088, 6.556, 19.608], [1.025, 2.844, 23.588], [0.526, 7.968, 19.264], [2.457, -0.656, 25.131], [4.236, 3.718, 16.871], [8.862, 4.598, 24.691], [2.317, 2.811, 19.623], [1.169, 4.634, 19.555], [10.156, 2.846, 25.059], [6.522, 4.714, 19.536], [10.153, -0.651, 25.059], [4.901, 2.848, 25.085], [8.98, 6.113, 20.873], [4.858, 1.101, 23.128], [5.694, -0.704, 21.355], [5.815, 7.906, 19.308], [4.632, 7.926, 21.007], [3.654, 6.107, 20.827], [2.14, 1.093, 23.313], [7.371, 6.501, 19.796], [1.025, 6.345, 23.589], [8.861, 8.098, 24.691], [6.918, -0.641, 19.474], [7.384, 4.599, 23.312], [7.737, 7.704, 15.652], [8.352, 0.699, 19.908], [7.715, 6.349, 25.125], [6.27, 2.85, 23.609], [10.11, 8.099, 23.103], [3.591, 2.989, 21.263], [0.615, 1.456, 19.375], [0.211, 6.54, 16.474], [0.211, 3.234, 15.282], [2.322, 2.452, 17.649], [9.057, 0.073, 12.517], [0.263, 1.805, 17.156], [9.542, 9.469, 10.815], [3.33, 1.084, 13.545], [6.996, 0.973, 12.291], [4.364, 8.344, 16.074], [3.054, -0.678, 17.841], [2.959, 0.821, 20.139], [7.354, 2.731, 19.017], [9.029, 3.098, 17.599], [8.804, 4.982, 14.256], [6.035, 0.71, 16.234], [4.378, 3.028, 14.664], [2.429, 6.623, 15.92], [8.735, 7.854, 12.094], [10.298, 1.828, 13.112], [9.502, 8.279, 17.016], [5.954, 2.662, 17.115], [8.328, 2.816, 12.717], [2.505, 4.365, 15.869], [9.193, 4.985, 16.329], [8.099, 6.471, 17.956], [0.213, -0.392, 17.682], [7.949, 8.923, 13.924], [7.113, -0.811, 17.528], [2.864, 6.635, 17.918], [6.048, 7.286, 16.895], [5.14, 2.169, 12.431]]}, "run_times": ["melt and quench of 2 cells with the learned potential PET-MAD, 64 runs (174 atoms): 2,222 to 5,512 s each on 4 vCPUs (AMD EPYC, Intel Xeon).", "r²SCAN relaxation, 128 runs (174 atoms): 111 to 937 s each on 16 vCPUs (AMD EPYC, Intel Xeon).", "HSE06 single point, 4 runs (174 atoms): 446 to 554 s each on 16 vCPUs (AMD EPYC)."]}